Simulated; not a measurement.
{"formula": "TiPt5Ga", "space_group": "P4/mmm", "property": "Bader charges", "method": {"name": "r²SCAN, with Bader's analysis of the density", "program": "our DFT code", "known_error": "In our tests on over 100 crystals, our DFT code's and VASP's mean charges of an element differed by 0.01 e in the median, and by about 0.3 e at most, in perchlorates, where our DFT code's match a calculation with all the electrons."}, "notes": ["A Bader charge is not an oxidation state: in a salt it's usually smaller, and in an alloy it also counts how the atoms share the space.", "Our own script averages the atoms' charges, and gives any maximum of the density on a bond between two like atoms of a non-metal or metalloid to those atoms.", "Electrons between the atoms, as in an electride, count as an atom's unless the density has a maximum there.", "The values leave out spin–orbit coupling."], "values": {"mean_charges_e": {"Ti": 1.72, "Pt": -0.51, "Ga": 0.83}, "mean_basin_volumes_Å3": {"Ti": 8.7, "Pt": 18.1, "Ga": 10.4}}, "structure": {"cell": {"a": 3.937, "c": 7.083}, "sites": [["Ti", "1a", 0, 0, 0], ["Pt", "1c", 0.5, 0.5, 0], ["Pt", "4i", 0, 0.5, 0.2721], ["Ga", "1d", 0.5, 0.5, 0.5]], "relaxed_in": "r²SCAN", "starting_structure": "a calculated one from the Alexandria database"}, "ground_state": {"method": "r²SCAN", "program": "our DFT code", "energy_above_hull_meV_per_atom": 0, "magnetic_order": "none"}, "run_times": {"this_property": ["Our DFT code, r²SCAN single point with Bader charges (7 atoms, 810 k-points): 19 s on 4 vCPUs (AMD EPYC)."]}}